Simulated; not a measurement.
{"material": "AgMg(110) on LaScO₃(100) (orthorhombic perovskite structure)", "family": "metal films on oxides and halides", "design": {"metal": "AgMg(110)", "substrate": "LaScO3(100)"}, "interface": "AgMg(110) on LaScO₃(100) (orthorhombic perovskite structure)", "metal_structure": "caesium chloride", "model": "A clean film on a clean face, at 0 K. It is strained to a common cell with at least six of its atoms to a layer, and never to a smaller one or a multiple of that, even where the two lattices match, so it usually meets the face at many different sites. The work of adhesion is the work to part them, or twice the metal's surface energy if that is less. The contact angle follows from it by the Young–Dupré equation.", "method": "r²SCAN+rVV10 with PAW at 450 eV, in the DFT code. The learned potential PET-MAD searched for the face's reconstruction and the film's placing, and DFT relaxed the lowest that it found, with the ceramic's lower half held and the film's outer layers rigid. There is no dipole correction. Each material's crystal and surface energy, and an insulator's band edges, were calculated once beforehand, and aren't among this design's timed runs.", "check_against_measurements": {"summary": "The work of adhesion was compared with published wetting, mostly read at second hand (Harding 1970, Ogino 1973, Li 1992, Gladkikh 2015, and others). Nearly all is of liquid drops, whose works were divided by 0.78, the median ratio of the liquids' measured tensions to the calculated surface energies. On 46 pairs, changes were 0.73 J/m² off, against 0.84 for predicting none, but changes of substrate alone were no better than predicting none, and Fe, Co and Ni on silica came out about 1 J/m² too low. So the least change is supported only for a change of metal. A single contact angle, fitted to all pairs, does better, at 0.60. Pairs that reacted in the laboratory were left out, though some are allowed here, such as Ti on MgO. The angle was not scored, and the height and the barrier are unchecked. Three pairs that were found later, on Y₂O₃ and BaTiO₃, were missed by 0.4 to 0.6 J/m², and leave those figures nearly as they are. Only 16 of the listed crystals were compared, so the rest are unchecked, as are films of Sb, Bi and compounds.", "properties": {"work of adhesion": {"bar": "missed, with an error in a change of 0.73 J/m² where at most 0.45 was allowed, and 73% of signs right where 80% were needed", "least_change_taken_as_resolved": "0.8 J/m²"}}, "failed": {"a work of adhesion's change between two substrates": "an error in a change of 0.68 J/m², against a bar of 0.45 and 0.60 for predicting no change"}}, "warnings": ["The film is perfectly ordered, and none of its elements is let gather at a face. Its contact angle is only formal."], "work_of_adhesion_J_per_m2": 1.18, "work_to_part_J_per_m2": 1.18, "work_to_part_before_sides_relax_J_per_m2": 1.56, "work_to_part_by_PET_MAD_J_per_m2": 1.09, "contact_angle_degrees": 85, "metal_surface_energy_J_per_m2": 1.09, "ceramic_surface_energy_mean_of_both_faces_J_per_m2": 1.45, "first_layer_above_highest_ceramic_atom_angstrom": 1.94, "first_layer_to_nearest_ceramic_atom": {"Ag–O": {"least_angstrom": 2.96, "mean_angstrom": 3.1}, "Ag–La": {"least_angstrom": 3.5, "mean_angstrom": 3.76}, "Ag–Sc": {"least_angstrom": 3.1, "mean_angstrom": 3.66}, "Mg–O": {"least_angstrom": 2.02, "mean_angstrom": 2.07}, "Mg–La": {"least_angstrom": 3.28, "mean_angstrom": 3.45}, "Mg–Sc": {"least_angstrom": 3.15, "mean_angstrom": 3.42}}, "in_the_top_angstrom_of_a_cell_of_the_bare_face": "4 O, 1 La and 2 Sc", "area_angstrom2": 45.7, "film_principal_strains": [0.0023, -0.0052], "angle_as_laid_between_film_shortest_in_plane_bond_and_face_shortest_repeat_degrees": 0.0, "k_mesh": [5, 3, 1], "electron_barrier_with_HSE06_edges_eV": 1.49, "ceramic_HSE06_gap_on_its_mesh_eV": 5.86, "barrier_range_over_the_middle_atoms_eV": 0.21, "barrier_definition": "The bulk's HSE06 conduction edge, lined up on the electrostatic potential at the slab's middle atoms, less the slab's r²SCAN+rVV10 Fermi level. The range is the span of those atoms' line-ups. That span is between single sites of a thin, relaxed slab, and isn't the mean's error. In 173 test designs the innermost atoms alone moved the mean by at most about 0.25 eV.", "bulk_HSE06_and_r2SCAN_edges_seconds_on_16_CPUs": 309, "crystals": ["LaScO₃ is indexed in Pnma, with a = 5.776 Å, b = 8.071 Å, c = 5.665 Å, as DFT relaxed it. It started from the Crystallography Open Database's entry 1532823, which PET-MAD relaxed first.", "AgMg is indexed in Pm-3m, with a = 3.288 Å, as DFT relaxed it. It started from the Crystallography Open Database's entry 1509456, which PET-MAD relaxed first."], "structure_relaxed_by_PET_MAD": {"cell_angstrom": [[0.0, 5.665, 0.0], [-8.071, 0.0, 0.0], [0.0, 0.0, 30.462]], "elements": ["O", "O", "La", "O", "Sc", "Sc", "O", "La", "O", "O", "O", "O", "La", "O", "Sc", "Sc", "O", "La", "O", "O", "O", "O", "La", "O", "Sc", "Sc", "O", "La", "O", "O", "O", "O", "La", "O", "Sc", "Sc", "O", "La", "O", "O", "Mg", "Mg", "Mg", "Ag", "Ag", "Ag", "Mg", "Mg", "Mg", "Ag", "Ag", "Ag", "Mg", "Mg", "Mg", "Ag", "Ag", "Ag", "Mg", "Mg", "Mg", "Ag", "Ag", "Ag"], "positions_angstrom": [[-4.155, 0.891, 5.501], [-7.952, 0.891, 5.5], [-2.018, 0.109, 6.211], [-6.054, 3.338, 6.114], [-7.97, 2.668, 6.434], [-4.138, 2.668, 6.433], [-2.018, 2.457, 6.499], [-6.055, 5.635, 6.536], [-3.653, 4.466, 7.526], [-0.382, 4.466, 7.526], [-4.447, 1.719, 8.154], [-7.659, 1.718, 8.153], [-2.019, 2.933, 8.971], [-6.054, 5.099, 9.076], [-8.049, 5.636, 9.234], [-4.059, 5.636, 9.233], [-2.018, 0.529, 9.326], [-6.054, 2.774, 9.602], [-3.618, 3.99, 10.446], [-0.418, 3.99, 10.446], [-4.432, 1.152, 10.995], [-7.685, 1.15, 10.991], [-2.008, 5.602, 11.827], [-6.056, 3.311, 12.168], [-0.059, 2.806, 12.176], [-3.975, 2.822, 12.151], [-2.019, 2.259, 12.361], [-6.069, 0.065, 12.347], [-3.551, 4.525, 13.351], [-0.496, 4.488, 13.386], [-4.281, 1.684, 13.906], [-7.781, 1.6, 13.889], [-2.033, 2.87, 14.88], [-6.054, 5.252, 14.688], [-0.018, 5.568, 15.08], [-3.994, 5.63, 15.023], [-2.006, 0.498, 15.568], [-6.024, 2.907, 14.975], [-3.998, 3.886, 16.053], [-0.042, 3.66, 16.009], [-2.06, 6.235, 17.659], [-7.712, 8.511, 17.791], [-4.748, 4.414, 17.84], [-4.873, 7.22, 18.004], [-2.274, 9.009, 18.341], [-7.32, 5.735, 18.087], [-3.585, 8.203, 20.433], [-0.758, 4.533, 20.307], [-6.142, 6.402, 20.417], [-3.446, 5.399, 20.15], [-0.8, 7.335, 20.208], [-6.205, 9.233, 20.071], [-2.148, 6.374, 22.637], [-7.529, 8.262, 22.637], [-4.839, 4.486, 22.637], [-4.839, 7.318, 22.637], [-2.148, 9.206, 22.637], [-7.529, 5.43, 22.637], [-3.494, 8.262, 24.962], [-0.803, 4.486, 24.962], [-6.184, 6.374, 24.962], [-3.494, 5.43, 24.962], [-0.803, 7.318, 24.962], [-6.184, 9.206, 24.962]]}, "structure_relaxed_by_DFT": {"cell_angstrom": [[0.0, 5.665, 0.0], [-8.071, 0.0, 0.0], [0.0, 0.0, 30.462]], "elements": ["O", "O", "La", "O", "Sc", "Sc", "O", "La", "O", "O", "O", "O", "La", "O", "Sc", "Sc", "O", "La", "O", "O", "O", "O", "La", "O", "Sc", "Sc", "O", "La", "O", "O", "O", "O", "La", "O", "Sc", "Sc", "O", "La", "O", "O", "Mg", "Mg", "Mg", "Ag", "Ag", "Ag", "Mg", "Mg", "Mg", "Ag", "Ag", "Ag", "Mg", "Mg", "Mg", "Ag", "Ag", "Ag", "Mg", "Mg", "Mg", "Ag", "Ag", "Ag"], "positions_angstrom": [[-4.155, 0.891, 5.501], [-7.952, 0.891, 5.5], [-2.018, 0.109, 6.211], [-6.054, 3.338, 6.114], [-7.97, 2.668, 6.434], [-4.138, 2.668, 6.433], [-2.018, 2.457, 6.499], [-6.055, 5.635, 6.536], [-3.653, 4.466, 7.526], [-0.382, 4.466, 7.526], [-4.447, 1.719, 8.154], [-7.659, 1.718, 8.153], [-2.019, 2.933, 8.971], [-6.054, 5.099, 9.076], [-8.049, 5.636, 9.234], [-4.059, 5.636, 9.233], [-2.018, 0.529, 9.326], [-6.054, 2.774, 9.602], [-3.618, 3.99, 10.446], [-0.418, 3.99, 10.446], [-4.439, 1.151, 10.972], [-7.683, 1.151, 10.966], [-2.009, 5.596, 11.844], [-6.056, 3.308, 12.118], [-0.056, 2.798, 12.188], [-3.981, 2.813, 12.16], [-2.022, 2.257, 12.321], [-6.076, 0.048, 12.361], [-3.572, 4.522, 13.32], [-0.473, 4.495, 13.34], [-4.294, 1.669, 13.89], [-7.782, 1.591, 13.87], [-2.048, 2.852, 14.895], [-6.057, 5.234, 14.674], [-0.018, 5.544, 15.078], [-4.003, 5.608, 15.019], [-2.008, 0.476, 15.521], [-6.032, 2.878, 15.008], [-4.012, 3.876, 16.017], [-0.064, 3.656, 15.947], [-2.056, 6.232, 17.668], [-7.749, 8.621, 17.802], [-4.745, 4.414, 17.836], [-4.833, 7.216, 18.018], [-2.288, 9.014, 18.359], [-7.308, 5.846, 18.063], [-3.572, 8.182, 20.454], [-0.745, 4.58, 20.302], [-6.138, 6.385, 20.44], [-3.457, 5.374, 20.19], [-0.774, 7.378, 20.233], [-6.189, 9.22, 20.083], [-2.142, 6.376, 22.644], [-7.523, 8.264, 22.644], [-4.832, 4.488, 22.644], [-4.832, 7.32, 22.644], [-2.142, 9.208, 22.644], [-7.523, 5.432, 22.644], [-3.487, 8.264, 24.968], [-0.797, 4.488, 24.968], [-6.178, 6.376, 24.968], [-3.487, 5.432, 24.968], [-0.797, 7.32, 24.968], [-6.178, 9.208, 24.968]]}, "run_times": ["search of a film's placings with PET-MAD (64 atoms): 74 s on 16 vCPUs (AMD EPYC).", "r²SCAN+rVV10 relaxation of a slab, 5 runs (24 to 64 atoms): 36 to 115 s each on 16 vCPUs (AMD EPYC, Intel Xeon).", "r²SCAN+rVV10 levels of a slab (64 atoms): 48 s on 16 vCPUs (AMD EPYC)."]}